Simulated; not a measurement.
{"formula": "Ba2TiS4", "space_group": "Pnma", "property": "electronic permittivity and Born charges", "method": {"name": "HSE06 perturbation theory, with the ions held, on the structure from r²SCAN+rVV10", "program": "dft", "known_error": "In our tests of HSE06 on 19 crystals without moments, the electronic permittivity was typically 2% from the measured one, and at worst 35% too low."}, "notes": ["Those differ slightly, which adds to the error of any difference between the runs, and can by itself fail a check.", "The indices and the reflectance, at normal incidence, hold well below the gap and above the vibrations, and the polarisability is by Clausius and Mossotti's relation. A single permittivity is a mean over directions, and the single index and the reflectance follow from the mean electronic permittivity. The principal indices are listed lowest first, and the birefringence is their spread.", "Tensors have x along a and y in the plane of a and b, and a Born tensor is that of the atom at its site's listed position, with a row for each direction of the field. An element's sites are numbered in the structure's order.", "The structure's stability wasn't tested in HSE06.", "The remaining notes are on the crystal's structure and ground state.", "The gap in r²SCAN+rVV10 is typically 20 to 30% too narrow, by our tests."], "caution": "Some of these results are doubtful; see the notes after them.", "structure": {"cell": {"a": 9.083, "b": 6.815, "c": 12.329}, "sites": [["Ba", "4c", 0.0246, 0.25, 0.1734], ["Ba", "4c", 0.367, 0.25, 0.9168], ["Ti", "4c", 0.2721, 0.25, 0.5737], ["S", "4c", 0.0187, 0.25, 0.9067], ["S", "4c", 0.1927, 0.25, 0.4009], ["S", "8d", 0.1672, 0.5096, 0.6503]], "relaxed_in": "r²SCAN+rVV10", "starting_structure": "a measured one from the Crystallography Open Database"}, "values": {"electronic_permittivity": 5.07, "refractive_index": 2.25, "principal_refractive_indices": [2.195, 2.27, 2.292], "birefringence": 0.097, "reflectance_below_the_gap": 0.148, "electronic_polarisability_Å3_per_formula_unit": 26.2, "electronic_permittivity_tensor": [[5.15, 0, 0], [0, 5.25, 0], [0, 0, 4.82]], "born_charges_e": [{"site": "Ba1", "mean": 2.83, "tensor": [[2.68, 0, 0.06], [0, 2.75, 0], [-0.01, 0, 3.04]]}, {"site": "Ba2", "mean": 2.8, "tensor": [[3.36, 0, -0.14], [0, 2.74, 0], [-0.03, 0, 2.31]]}, {"site": "Ti", "mean": 2.85, "tensor": [[3.1, 0, 0.04], [0, 3.11, 0], [0, 0, 2.33]]}, {"site": "S1", "mean": -2.13, "tensor": [[-3.66, 0, -0.03], [0, -1.37, 0], [0.13, 0, -1.37]]}, {"site": "S2", "mean": -2.14, "tensor": [[-1.74, 0, -0.66], [0, -1.59, 0], [-0.37, 0, -3.08]]}, {"site": "S3", "mean": -2.1, "tensor": [[-1.87, 0.47, 0.38], [0.63, -2.83, -0.7], [0.23, -0.7, -1.62]]}]}, "ground_state": {"method": "r²SCAN+rVV10", "program": "dft", "energy_above_hull_meV_per_atom": 0, "magnetic_order": "none"}, "notes_on_the_results": {"notes": ["The field's k-mesh was a little too coarse. So HSE06's response is corrected by two thirds of the change that r²SCAN shows from that mesh to a converged one, since HSE06's electronic permittivity changed by about that share in our tests. Uncorrected, the mean electronic permittivity is 5.02.", "The remaining notes are on the crystal's structure and ground state.", "Learned potentials relaxed some other structures of this formula and put them higher, and DFT didn't calculate them, so one may still be lower."]}, "run_times": {"this_property": ["HSE06 single point (28 atoms, 8 k-points): 31 s on 16 vCPUs (AMD EPYC).", "HSE06 DFPT permittivity and Born charges with their ground state (28 atoms, 8 k-points): 30 min on 32 vCPUs (AMD EPYC).", "r²SCAN DFPT permittivity and Born charges with their ground state (28 atoms, 8 k-points): 3.7 min on 16 vCPUs (AMD EPYC).", "r²SCAN DFPT permittivity and Born charges with their ground state (28 atoms, 24 k-points, further k-points of its own for the field's response): 65 s on 16 vCPUs (AMD EPYC).", "Together these used 18 vCPU-hours."]}}